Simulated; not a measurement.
{"property": "formation energy and charge levels of a defect in a 2D semiconductor or insulator", "host": "monolayer WSe₂ (2H)", "formula": "WSe2", "defect": "Cl on a site of Se beside Cl on a site of Se in the same plane of atoms", "symbol": "Cl_Se–Cl_Se", "series": ["Atoms on a site of Se, beside another of the same in the same plane of atoms, in monolayer WSe₂, with what is put in changing", "Monolayers with Cl on the site of an anion beside Cl on the site of an anion in the same plane of atoms, with the host changing"], "method": "Plane-wave PAW DFT in our DFT code, on a free-standing monolayer that repeats only in its plane, with no symmetry and no vibrations. r²SCAN+rVV10 made 85 rough relaxations in a cell of 48 sites at one k-point, from different sites, remade bonds, random moves and net spins, and from the lowest neutral shapes among 120 relaxations in the learned potential PET-MAD and in another. r²SCAN+rVV10 relaxed the lowest few at each charge in the main cell of 108 sites at Γ, and HSE06, which has no dispersion here, relaxed the lowest few of those, and each charge's shape at the next. r²SCAN+rVV10 also tried HSE06's lowest. rev-vdW-DF2 relaxed only r²SCAN+rVV10's lowest, or failing that HSE06's. Each of these three functionals has its own lattice, which is held. Forces were brought under 0.025 eV/Å. The charges from −2 to +2 were tried. The screened hybrid is a single point on HSE06's structure. It is r²SCAN with a share of exact exchange that follows the sheet's calculated screening, from 6% at short range to 100% at long range. Spin–orbit coupling is only in the values that name it, which are single points with any moment along the normal. Each listed charge's lowest state in the main cell was tested by our DFT code's search for lower electronic states. A charged cell is corrected to a lone defect by our own form of the dielectric-slab correction (after Komsa and others, Phys. Rev. X 4, 031044), with r²SCAN+rVV10's static polarisabilities and the far atoms' potentials.", "lab_check_and_known_error": "This kind missed its lab check for levels, sites and ionisation energies, and passed it for the type of doping. The levels were measured by tunnelling in Mo and W dichalcogenides on substrates, while these sheets are free, and are themselves uncertain by 0.1 to 0.35 eV. With spin–orbit shifts added, HSE06's one-electron levels missed 21 measured depths by 0.30 eV on average (14% of the gap, against a mark of 10%), mostly by being shallower, and ordered 87% of clearly different pairs rightly. Its charge transition levels missed 12 by 0.29 eV (15%), the screened hybrid's by 0.27 (14%), and both ordered only 55% rightly. HSE06 had the measured type of doping in 24 of 26 cases, and the site, shape or spin in 10 of 14, some of them measured on thicker crystals, and two hosts' ionisation energies missed by 3% on average. Before doubtful measurements were set aside those were 25 of 29, 10 of 15 and, for three hosts, 6%. No formation energy was checked against a measurement. In r²SCAN+rVV10, and mostly in Mo and W dichalcogenides, a cell about twice as large moved formation energies and levels by 0.02 eV on average (under 1% of the mean energy or gap), though a shallow carrier's can move by 0.2. In that functional VASP repeated 49 formation energies to 0.02 eV on average (0.7% of their mean size), and 99 levels to under 0.01 eV (0.3% of the gap). In 59 cases from across this kind, a search with three times the starts found an HSE06 state that was over 0.1 eV lower (4% of a typical gap) at 10 of 195 charges, by up to 0.85 eV, though at none in a Mo or W dichalcogenide.", "definitions": "A defect counts as named while its guests stay near their sites and no other atom leaves its own by most of a bond. Other defects of the same atoms, such as swaps, weren't searched in full. Charge transition levels are thermodynamic, between the lowest shapes and spins found at each charge, and include the weakly screened energy of charging a sheet in vacuum. Of the band gaps, only the screened hybrid's and G₀W₀'s have that energy too, so a level just beyond another method's edge (a negative depth) can be inside a free sheet's gap. The screened hybrid's depths can be a few tenths of an eV too large, as its gap is mostly wider than G₀W₀'s and lacks spin–orbit coupling. A substrate or a dielectric would narrow the gap, and make donors and acceptors shallower. A carrier spreads over the cell if its mean weight on the outer half of the atoms is over 60% of that on all. A charge that is only such a carrier isn't counted, and a method that doesn't hold a charge has no value for its levels. A defect that is positive at mid-gap acts as a donor, and one that is negative as an acceptor, while a neutral one may still be a deep trap. There two charges are given where a level lies within 0.1 eV, and a neutral defect's spread carrier counts as given up. The screening length is 2π times the in-plane polarisability. One-electron levels are Kohn–Sham eigenvalues above that method's valence band, aligned by the far atoms with no charge correction. They're among the ten bands on either side of the last filled one, less those that spread over the cell. Without spin or spin–orbit coupling each holds two electrons. HSE06's solid reservoirs have r²SCAN+rVV10's cells, which are scaled to its own minimum unless they hold layers, chains or molecules. In a limit that is rich in one of the host's elements, the monolayer sets the other's, and no further compound is considered. A method in which the monolayer is unstable against its elements has no such limits. Heights count from the bent sheet, and nearest atoms are in Å from the defect's middle, with z along the normal. Moments are Hirshfeld's. A small v is a vacancy.", "notes": ["Cl_Se–Cl_Se(0) is counted, in r²SCAN+rVV10 and the runs that start from it, with a net spin of 0 μB and another shape. There: One Cl lies 0.25 Å outwards from a site of Se, with 3 W at 2.55 Å. One Cl lies 0.08 Å inwards from a site of Se, with 3 W at 2.48, 2.53 and 2.58 Å. The two sites are 3.30 Å apart, in one plane of atoms. Of the host's atoms, these have drawn together: W–W from 3.30 to 2.85 Å and W–W from 3.30 to 2.93 Å. The Cl and the other Cl are 3.30 Å apart.", "In HSE06 the level to the charge -2 lies well inside the conduction band, and isn't listed."], "host_values": {"lattice_constants_Å": {"HSE06": [3.287], "r²SCAN+rVV10": [3.299], "rev-vdW-DF2": [3.304]}, "bonds_in_HSE06_Å": {"W–Se": [2.52]}, "band_gap_eV": {"HSE06": 2.08, "screened hybrid": 2.58, "r²SCAN+rVV10": 1.7, "rev-vdW-DF2": 1.6, "r²SCAN+rVV10 with spin–orbit coupling": 1.41, "G₀W₀ from r²SCAN, on HSE06's structure": 2.35}, "valence_band_from_the_vacuum_eV": {"HSE06": -5.47, "screened hybrid": -5.77, "r²SCAN+rVV10": -5.34, "rev-vdW-DF2": -5.31, "r²SCAN+rVV10 with spin–orbit coupling": -5.09}, "static_screening_length_in_r²SCAN+rVV10_Å": 44.1, "formation_energy_eV_per_formula_unit": {"HSE06": -1.94, "r²SCAN+rVV10": -1.62, "rev-vdW-DF2": -1.48}}, "formation_energy_when_neutral_eV": {"caution": "Some of these results are doubtful; see the notes after them.", "from Cl₂ gas and solid Se (P3_121)": {"HSE06": 2.64, "r²SCAN+rVV10": 1.8, "rev-vdW-DF2": 1.66}, "on the two limits": "They are lower bounds, since a guest's own compounds with the host's elements may form first, which can raise them by several eV.", "W-rich, with Cl from Cl₂ gas": {"HSE06": 0.69, "r²SCAN+rVV10": 0.18, "rev-vdW-DF2": 0.18}, "Se-rich, with Cl from Cl₂ gas": {"HSE06": 2.64, "r²SCAN+rVV10": 1.8, "rev-vdW-DF2": 1.66}, "notes_on_the_results": {"caution": ["At the charge 0, r²SCAN+rVV10 has another shape or spin than HSE06, and rev-vdW-DF2 starts from that."]}}, "energy_to_part_it_into_its_two_neutral_defects_eV": {"HSE06": 0.34, "r²SCAN+rVV10": 0.4, "rev-vdW-DF2": 0.54}, "charge_with_the_Fermi_level_at_mid_gap": {"HSE06": "+1", "screened hybrid": "+1", "r²SCAN+rVV10": "+1 or 0", "rev-vdW-DF2": "0"}, "charges_stable_within_the_gap": {"HSE06": [2, 1, 0, -1], "screened hybrid": [2, 1, 0, -1]}, "charge_transition_levels": [{"transition": "(+2/+1)", "from_the_vacuum_eV": {"HSE06": -5.12, "screened hybrid": -5.15, "r²SCAN+rVV10": -5.16, "rev-vdW-DF2": -5.17, "r²SCAN+rVV10 with spin–orbit coupling": -5.18}, "above_the_valence_band_eV": {"HSE06": 0.35, "screened hybrid": 0.61, "r²SCAN+rVV10": 0.18, "rev-vdW-DF2": 0.15, "r²SCAN+rVV10 with spin–orbit coupling": -0.09}, "below_the_conduction_band_eV": {"HSE06": 1.73, "screened hybrid": 1.96, "r²SCAN+rVV10": 1.52, "rev-vdW-DF2": 1.45, "r²SCAN+rVV10 with spin–orbit coupling": 1.5}}, {"transition": "(+1/0)", "caution": "Some of these results are doubtful; see the notes after them.", "from_the_vacuum_eV": {"HSE06": -4.32, "screened hybrid": -4.36, "r²SCAN+rVV10": -4.44, "rev-vdW-DF2": -4.65, "r²SCAN+rVV10 with spin–orbit coupling": -4.44}, "above_the_valence_band_eV": {"HSE06": 1.15, "screened hybrid": 1.41, "r²SCAN+rVV10": 0.91, "rev-vdW-DF2": 0.67, "r²SCAN+rVV10 with spin–orbit coupling": 0.65}, "below_the_conduction_band_eV": {"HSE06": 0.92, "screened hybrid": 1.17, "r²SCAN+rVV10": 0.79, "rev-vdW-DF2": 0.93, "r²SCAN+rVV10 with spin–orbit coupling": 0.77}, "notes_on_the_results": {"caution": ["At the charge 0, r²SCAN+rVV10 has another shape or spin than HSE06, and rev-vdW-DF2 starts from that."]}}, {"transition": "(0/-1)", "caution": "Some of these results are doubtful; see the notes after them.", "from_the_vacuum_eV": {"HSE06": -3.62, "screened hybrid": -3.71, "r²SCAN+rVV10": -3.72, "rev-vdW-DF2": -3.75, "r²SCAN+rVV10 with spin–orbit coupling": -3.72}, "above_the_valence_band_eV": {"HSE06": 1.86, "screened hybrid": 2.06, "r²SCAN+rVV10": 1.63, "rev-vdW-DF2": 1.57, "r²SCAN+rVV10 with spin–orbit coupling": 1.37}, "below_the_conduction_band_eV": {"HSE06": 0.22, "screened hybrid": 0.52, "r²SCAN+rVV10": 0.08, "rev-vdW-DF2": 0.03, "r²SCAN+rVV10 with spin–orbit coupling": 0.05}, "notes_on_the_results": {"caution": ["At the charge 0, r²SCAN+rVV10 has another shape or spin than HSE06, and rev-vdW-DF2 starts from that."]}}], "agreement_of_the_methods": "HSE06, r²SCAN+rVV10 and rev-vdW-DF2 agree on the sign of the formation energy from the elements, and span 0.98 eV, or 37% of the largest. HSE06, screened hybrid, r²SCAN+rVV10 and rev-vdW-DF2 disagree on its charge at mid-gap, though a level lies close to there. From the vacuum, the 4 functionals' (+2/+1) levels span 0.05 eV, or 2% of HSE06's gap. From the vacuum, the 4 functionals' (+1/0) levels span 0.33 eV, or 16% of HSE06's gap. From the vacuum, the 4 functionals' (0/-1) levels span 0.13 eV, or 6% of HSE06's gap.", "states": [{"charge": 2, "method": "HSE06", "net_spin_μB": 0, "structure": "One Cl lies 0.12 Å inwards from a site of Se, with 3 W at 2.46 Å. One Cl lies 0.12 Å inwards from a site of Se, with 3 W at 2.46 Å. The two sites are 3.28 Å apart, in one plane of atoms. The Cl and the other Cl are 3.28 Å apart.", "Bader_charges_e": ["Cl -0.57", "Cl -0.57"], "one_electron_levels_in_the_gap_eV": {"HSE06": ["1.75: empty, 69% on W, 24% on Se, 7% on Cl", "1.80: empty, 63% on W, 26% on Se, 11% on Cl", "1.86: empty, 62% on W, 31% on Se, 7% on Cl"], "r²SCAN+rVV10 with spin–orbit coupling": ["1.00 (×2): empty", "1.10 (×2): empty", "1.21 (×2): empty", "1.28 (×2): empty", "1.38 (×2): empty"]}, "charge_correction_eV": 2.96, "nearest_atoms": ["Cl 0.82 -1.42 1.53", "Cl -0.82 1.42 1.53", "W 2.46 -0.47 -0.02", "W 0.82 2.36 -0.02", "W -0.82 -0.48 -0.04", "W 0.82 -3.33 -0.02", "W -2.47 2.38 -0.02", "Se -0.83 1.42 -1.68", "Se 0.81 -1.43 -1.68", "Se -2.45 -1.42 1.66", "Se 4.10 -1.42 1.65", "Se 2.45 1.42 1.65", "Se 0.82 4.26 1.65", "Se 2.46 -4.27 1.66", "Se -2.46 4.27 1.66", "Se -4.10 1.43 1.66", "Se -0.81 -4.27 1.66"]}, {"charge": 1, "method": "HSE06", "net_spin_μB": 1, "structure": "One Cl lies 0.13 Å inwards from a site of Se, with 3 W at 2.47 and 2.50 (×2) Å. One Cl lies 0.13 Å inwards from a site of Se, with 3 W at 2.47 and 2.50 (×2) Å. The two sites are 3.28 Å apart, in one plane of atoms. The Cl and the other Cl are 3.21 Å apart.", "largest_moments_μB": ["W 0.60", "W 0.11", "W 0.10"], "Bader_charges_e": ["Cl -0.59", "Cl -0.59"], "one_electron_levels_in_the_gap_eV": {"HSE06": ["0.85: up, filled, 68% on W, 26% on Se, 6% on Cl", "1.98: up, empty, 68% on W, 28% on Se", "1.97: down, empty, 71% on W, 27% on Se", "2.04: down, empty, 58% on W, 35% on Se, 6% on Cl"], "r²SCAN+rVV10 with spin–orbit coupling": ["0.72: filled", "1.21 (×2): empty", "1.27: empty", "1.32 (×2): empty"]}, "charge_correction_eV": 0.74, "nearest_atoms": ["Cl 0.80 -1.39 1.52", "Cl -0.80 1.39 1.52", "W 0.81 -3.31 -0.02", "W -2.47 2.36 -0.02", "W 2.51 -0.42 -0.03", "W 0.89 2.38 -0.03", "W -0.98 -0.56 -0.05", "Se 0.81 -1.39 -1.66", "Se -0.80 1.39 -1.66", "Se -2.46 4.25 1.66", "Se 2.45 -4.25 1.66", "Se -4.10 1.41 1.66", "Se -0.83 -4.26 1.66", "Se 4.10 -1.41 1.66", "Se 0.82 4.25 1.66", "Se 2.49 1.44 1.67", "Se -2.52 -1.45 1.71"], "next_states_found": [{"higher_by_eV": {"HSE06": 0.0}, "net_spin_μB": 1, "structure": "One Cl lies 0.11 Å inwards from a site of Se, with 3 W at 2.45, 2.47 and 2.49 Å. One Cl lies 0.06 Å outwards and 0.16 Å sideways from a site of Se, with 3 W at 2.48 (×2) and 2.83 Å. The two sites are 3.29 Å apart, in one plane of atoms. The Cl and the other Cl are 3.42 Å apart."}]}, {"charge": 0, "method": "HSE06", "net_spin_μB": 2, "structure": "One Cl lies 0.08 Å sideways from a site of Se, with 3 W at 2.49 (×2) and 2.80 Å. One Cl lies 0.08 Å sideways from a site of Se, with 3 W at 2.49 (×2) and 2.80 Å. The two sites are 3.28 Å apart, in one plane of atoms. The Cl and the other Cl are 3.35 Å apart.", "largest_moments_μB": ["W 1.32", "Cl 0.08", "Cl 0.08", "W 0.08", "W 0.08", "Se 0.05"], "Bader_charges_e": ["Cl -0.61", "Cl -0.61"], "one_electron_levels_in_the_gap_eV": {"HSE06": ["0.77: up, filled, 66% on W, 20% on Se, 14% on Cl", "0.91: up, filled, 68% on W, 26% on Se, 7% on Cl"], "r²SCAN+rVV10 with spin–orbit coupling": ["0.61 (×2): filled", "1.16 (×2): empty"]}, "nearest_atoms": ["Cl 0.84 -1.45 1.61", "Cl -0.84 1.45 1.61", "W 2.45 -0.46 0.00", "W 0.82 2.35 0.00", "W 0.75 -3.33 -0.01", "W -2.51 2.32 -0.01", "W -1.11 -0.64 -0.23", "Se 4.05 -1.45 1.67", "Se 0.77 4.24 1.67", "Se 2.38 -4.29 1.66", "Se -2.53 4.20 1.66", "Se 2.43 1.40 1.68", "Se -4.16 1.35 1.63", "Se -0.91 -4.27 1.63", "Se 0.77 -1.43 -1.67", "Se -0.85 1.39 -1.67", "Se -2.56 -1.48 1.62"], "next_states_found": [{"higher_by_eV": {"HSE06": 0.06}, "net_spin_μB": 0, "structure": "One Cl lies 0.21 Å outwards and 0.07 Å sideways from a site of Se, with 3 W at 2.52 (×2) and 2.55 Å. One Cl lies 0.08 Å inwards from a site of Se, with 3 W at 2.46, 2.52 and 2.57 Å. The two sites are 3.28 Å apart, in one plane of atoms. Of the host's atoms, these have drawn together: W–W from 3.29 to 2.83 Å. The Cl and the other Cl are 3.34 Å apart."}, {"higher_by_eV": {"HSE06": 0.11}, "net_spin_μB": 0, "structure": "One Cl lies 0.41 Å outwards and 0.31 Å sideways from a site of Se, with 3 W at 2.54 (×2) and 3.03 Å. One Cl lies 0.12 Å inwards and 0.05 Å sideways from a site of Se, with 3 W at 2.46, 2.50 and 2.58 Å. The two sites are 3.29 Å apart, in one plane of atoms. Of the host's atoms, these have drawn together: W–W from 3.29 to 2.88 Å and W–W from 3.29 to 2.92 Å. The Cl and the other Cl are 3.06 Å apart."}]}, {"charge": -1, "method": "HSE06", "net_spin_μB": 1, "structure": "One Cl lies 0.49 Å outwards and 0.32 Å sideways from a site of Se, with 2 W at 2.51 and 2.58 Å. From it, that site's other neighbours are 1 W at 3.21 Å. One Cl lies 0.06 Å inwards and 0.05 Å sideways from a site of Se, with 3 W at 2.47, 2.49 and 2.64 Å. The two sites are 3.29 Å apart, in one plane of atoms. Of the host's atoms, these have drawn together: W–W from 3.29 to 2.73 Å. The Cl and the other Cl are 3.08 Å apart.", "largest_moments_μB": ["W 0.57", "W 0.13", "W 0.06"], "Bader_charges_e": ["Cl -0.60", "Cl -0.59"], "one_electron_levels_in_the_gap_eV": {"HSE06": ["0.51: up, filled, 64% on W, 28% on Se, 8% on Cl", "1.04: up, filled, 65% on W, 29% on Se, 6% on Cl", "0.85: down, filled, 63% on W, 30% on Se, 7% on Cl", "1.84: down, empty, 65% on W, 30% on Se"], "r²SCAN+rVV10 with spin–orbit coupling": ["0.36: filled", "0.54: filled", "0.83: filled", "1.18: empty"]}, "charge_correction_eV": 0.75, "nearest_atoms": ["Cl 0.82 -1.28 2.13", "Cl -0.82 1.28 1.62", "W -0.48 -0.80 0.03", "W 2.25 -0.75 0.05", "W 0.85 2.17 0.04", "W -2.48 2.21 0.02", "W 0.86 -3.50 -0.19", "Se 2.53 1.23 1.68", "Se -0.80 1.15 -1.57", "Se -2.35 -1.59 1.61", "Se 2.44 -4.40 1.58", "Se 4.08 -1.59 1.63", "Se -0.72 -4.40 1.58", "Se -2.43 4.10 1.69", "Se 0.86 4.07 1.69", "Se -4.09 1.25 1.70", "Se 0.86 -1.66 -1.87"], "next_states_found": [{"higher_by_eV": {"HSE06": 0.07}, "net_spin_μB": 1, "structure": "One Cl lies 0.10 Å inwards from a site of Se, with 3 W at 2.49 (×2) and 2.59 Å. One Cl lies 0.81 Å outwards and 0.39 Å sideways from a site of Se, with 1 W at 2.54 Å. From it, that site's other neighbours are 2 W at 3.28 and 3.35 Å. The two sites are 3.29 Å apart, in one plane of atoms. Of the host's atoms, these have drawn together: W–W from 3.29 to 2.85 Å and W–W from 3.29 to 2.89 Å. The Cl and the other Cl are 3.04 Å apart."}, {"higher_by_eV": {"HSE06": 0.2}, "net_spin_μB": 1, "structure": "One Cl lies 0.09 Å sideways from a site of Se, with 3 W at 2.49 (×2) and 3.16 Å. One Cl lies 0.08 Å inwards and 0.13 Å sideways from a site of Se, with 3 W at 2.46, 2.49 and 2.63 Å. The two sites are 3.29 Å apart, in one plane of atoms. Of the host's atoms, these have drawn together: W–W from 3.29 to 2.84 Å and W–W from 3.29 to 2.93 Å. The Cl and the other Cl are 3.32 Å apart."}]}], "lowest_neutral_shapes_of_the_search": [{"method": "r²SCAN+rVV10, roughly, in the small cell", "above_the_lowest_eV": 0.0, "net_spin_μB": 0, "structure": "One Cl lies 0.19 Å outwards and 0.08 Å sideways from a site of Se, with 3 W at 2.52 (×2) and 2.54 Å. One Cl lies 0.06 Å inwards from a site of Se, with 3 W at 2.48, 2.53 and 2.59 Å. The two sites are 3.30 Å apart, in one plane of atoms. Of the host's atoms, these have drawn together: W–W from 3.30 to 2.85 Å. The Cl and the other Cl are 3.37 Å apart."}, {"method": "r²SCAN+rVV10, roughly, in the small cell", "above_the_lowest_eV": 0.03, "net_spin_μB": 0, "structure": "One Cl lies 0.44 Å outwards and 0.32 Å sideways from a site of Se, with 3 W at 2.54, 2.57 and 3.09 Å. One Cl lies 0.10 Å inwards from a site of Se, with 3 W at 2.47, 2.50 and 2.61 Å. The two sites are 3.30 Å apart, in one plane of atoms. Of the host's atoms, these have drawn together: W–W from 3.30 to 2.91 Å and W–W from 3.30 to 2.92 Å. The Cl and the other Cl are 3.05 Å apart."}, {"method": "r²SCAN+rVV10, roughly, in the small cell", "above_the_lowest_eV": 0.05, "net_spin_μB": 2, "structure": "One Cl lies 0.08 Å sideways from a site of Se, with 3 W at 2.50 (×2) and 2.81 Å. One Cl lies 0.08 Å sideways from a site of Se, with 3 W at 2.50 (×2) and 2.78 Å. The two sites are 3.30 Å apart, in one plane of atoms. The Cl and the other Cl are 3.34 Å apart."}, {"method": "r²SCAN+rVV10, roughly, in the small cell", "above_the_lowest_eV": 0.07, "net_spin_μB": 0, "structure": "One Cl lies 0.10 Å inwards and 0.08 Å sideways from a site of Se, with 3 W at 2.45, 2.51 and 2.54 Å. One Cl lies 0.40 Å outwards and 0.27 Å sideways from a site of Se, with 3 W at 2.55 (×2) and 3.02 Å. The two sites are 3.30 Å apart, in one plane of atoms. The Cl and the other Cl are 3.49 Å apart."}], "run_times": ["r²SCAN+rVV10 single point in our DFT code (48 atoms): 18 s on 4 vCPUs (AMD EPYC).", "r²SCAN+rVV10 rough relaxations of the search, up to eight in turn, in our DFT code, 20 runs (48 atoms): 67 to 1,461 s each on 4 vCPUs (AMD EPYC, Intel Xeon).", "relaxations with a learned potential, and not DFT (48 atoms): 7 s on one shared H100.", "relaxations with the learned potential PET-MAD, and not DFT (48 atoms): 106 s on 16 vCPUs (AMD EPYC).", "r²SCAN+rVV10 single point in our DFT code, 7 runs (108 atoms): 36 to 154 s each on 16 vCPUs (AMD EPYC, Intel Xeon).", "r²SCAN+rVV10 relaxation in our DFT code, 14 runs (108 atoms): 137 to 645 s each on 16 vCPUs (AMD EPYC, Intel Xeon).", "HSE06 single point in our DFT code (108 atoms): 14 s on one H200.", "HSE06 relaxation in our DFT code, 18 runs (108 atoms): 12 to 44 s each on one H100.", "HSE06 search for a lower electronic state in our DFT code, 9 runs (108 atoms): 44 to 67 s each on one H100.", "r²SCAN+rVV10 search for a lower electronic state in our DFT code, 8 runs (108 atoms): 414 to 1,136 s each on 16 vCPUs (AMD EPYC, Intel Xeon).", "screened hybrid single point in our DFT code (108 atoms): 24 s on one H100.", "screened hybrid single point with a search for a lower electronic state in our DFT code, 5 runs (108 atoms): 48 to 131 s each on one H100.", "rev-vdW-DF2 single point in our DFT code (108 atoms): 27 s on 16 vCPUs (AMD EPYC).", "rev-vdW-DF2 relaxation with a search for a lower electronic state in our DFT code, 5 runs (108 atoms): 97 to 351 s each on 16 vCPUs (AMD EPYC, Intel Xeon).", "r²SCAN+rVV10 spin–orbit single point in our DFT code (108 atoms): 14 s on one H100.", "r²SCAN+rVV10 spin–orbit single point with a search for a lower electronic state in our DFT code, 5 runs (108 atoms): 19 to 47 s each on one H100."]}